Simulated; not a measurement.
{"formula": "CaMgGe2O6", "space_group": "C2/c", "property": "Seebeck coefficient against doping and temperature", "of": {"carriers": "electrons"}, "method": {"name": "Boltzmann equation at a constant relaxation time, on r²SCAN's bands with spin–orbit coupling", "program": "The DFT code and BoltzTraP2 26.3.1", "known_error": "In our only tests with gaps over 1 eV in r²SCAN, on three oxides and TiCoSb, whose gaps reach 2.2 eV, it fell short of all 14 measured coefficients, typically by a third."}, "notes": ["BoltzTraP2 interpolated the bands from 214 k-points that symmetry leaves distinct, and misses further points near the edges by about 2 meV.", "Each mass is that of one parabolic band with as many electrons and the same conductivity or Seebeck coefficient.", "The values without an axis are for grains of all orientations side by side. In so low a symmetry the axes are the conductivity's principal ones, which are found anew at each doping and temperature.", "While one sign of carrier conducts, the coefficient depends on how the relaxation time changes with energy, and not on its length. The second set of values has scattering in proportion to the density of states, which in doped crystals missed measurements by more, nearly always falling short, and sometimes had the wrong sign.", "The highest power factor is sought among the dopings of 10¹⁷ to 10²¹ per cm³ that give the coefficient the carriers' own sign, and leave the Fermi level within 0.5 eV of the gap.", "Doping only moves the Fermi level in the static crystal's bands, which is crude at 10²¹ per cm³. Phonon drag and polarons are left out, and whether the crystal can be so doped or so heated isn't calculated.", "The remaining notes are on the crystal's structure and ground state.", "A crystal with this formula and space group has been made, but this one began from another, predicted structure, and needn't have the same arrangement of atoms.", "The gap in r²SCAN is typically 20 to 30% too narrow, by our tests."], "caution": "Some of these results are doubtful; see the notes after them.", "values": {"net_doping_per_cm3": [1e+18, 1e+19, 1e+20, 1e+21], "seebeck_coefficient_microvolt_per_K": {"300 K": [-379, -191, -58, null], "600 K": [-469, -275, -108, null], "900 K": [-524, -327, -148, null]}, "seebeck_coefficient_with_scattering_by_density_of_states_microvolt_per_K": {"300 K": [-328, -148, -34, null], "600 K": [-419, -226, -70, null], "900 K": [-471, -275, -102, null]}, "seebeck_coefficient_by_axis_microvolt_per_K": {"best conducting": {"300 K": [-379, -191, -58, null], "600 K": [-470, -276, -109, null], "900 K": [-525, -329, -150, null]}, "second": {"300 K": [-379, -190, -57, null], "600 K": [-469, -274, -107, null], "900 K": [-523, -327, -147, null]}, "third": {"300 K": [-378, -190, -57, null], "600 K": [-469, -274, -107, null], "900 K": [-523, -326, -147, null]}}, "conductivity_over_relaxation_time_1e18_per_ohm_m_s": {"300 K": [0.067, 0.67, 6.2, null], "600 K": [0.065, 0.64, 6.1, null], "900 K": [0.062, 0.62, 5.9, null]}, "conductivity_over_relaxation_time_by_axis_1e18_per_ohm_m_s": {"best conducting": {"300 K": [0.077, 0.76, 7.2, null], "600 K": [0.074, 0.74, 7.0, null], "900 K": [0.072, 0.71, 6.9, null]}, "second": {"300 K": [0.063, 0.63, 5.8, null], "600 K": [0.061, 0.6, 5.7, null], "900 K": [0.058, 0.58, 5.5, null]}, "third": {"300 K": [0.062, 0.61, 5.7, null], "600 K": [0.059, 0.59, 5.5, null], "900 K": [0.057, 0.56, 5.4, null]}}, "fermi_level_above_the_conduction_band_bottom_eV": {"300 K": [-0.05, 0.02, 0.18, null], "600 K": [-0.15, -0.02, 0.17, null], "900 K": [-0.28, -0.09, 0.14, null]}, "conductivity_mass_in_electron_masses": {"300 K": [0.42, 0.42, 0.45, null], "600 K": [0.43, 0.44, 0.46, null], "900 K": [0.45, 0.46, 0.48, null]}, "seebeck_mass_in_electron_masses": {"300 K": [0.41, 0.41, 0.42, null], "600 K": [0.41, 0.42, 0.43, null], "900 K": [0.42, 0.42, 0.43, null]}, "highest_power_factor_over_relaxation_time_1e10_W_per_m_K2_s": {"300 K": 2.6, "600 K": 7.3, "900 K": 13}, "doping_at_that_power_factor_per_cm3": {"300 K": 2e+19, "600 K": 6e+19, "900 K": 1e+20}, "seebeck_coefficient_at_that_power_factor_microvolt_per_K": {"300 K": -131, "600 K": -136, "900 K": -136}, "gap_of_these_bands_eV": 3.43}, "structure": {"cell": {"a": 9.822, "b": 9.624, "c": 5.257, "beta": 99.75}, "sites": [["Ca", "4e", 0, 0.0988, 0.25], ["Mg", "4e", 0, 0.7221, 0.25], ["Ge", "8f", 0.1973, 0.4098, 0.2764], ["O", "8f", 0.1113, 0.2781, 0.1023], ["O", "8f", 0.1238, 0.1036, 0.6614], ["O", "8f", 0.1467, 0.4329, 0.5918]], "relaxed_in": "r²SCAN", "starting_structure": "a calculated one from the Alexandria database"}, "ground_state": {"method": "r²SCAN", "program": "dft", "energy_above_hull_meV_per_atom": 70, "magnetic_order": "none"}, "notes_on_the_results": {"notes": ["The bands have a gap of 3.43 eV, against a gap of 3.43 eV without spin–orbit coupling.", "Within 0.3 eV of their bottom, the conduction bands have minima at Γ (one valley).", "A null Seebeck coefficient at one doping is where the Fermi level would lie over 0.5 eV beyond the gap, which wasn't calculated.", "The remaining notes are on the crystal's structure and ground state.", "The crystal lies 70 meV per atom above another structure of this formula, one from OQMD in space group C2/c too but with its atoms arranged differently."]}, "run_times": {"this_property": ["r²SCAN+SOC single point with band energies, 3 runs (20 atoms, 40 k-points): from 18 s (bands at 40 k-points) to 55 s (bands at 159 k-points) on 16 vCPUs (AMD EPYC), summing to 95 s.", "BoltzTraP2, band interpolation and Boltzmann transport (20 atoms, 10 bands, 214 irreducible k-points): 4 s on 4 vCPUs (AMD EPYC).", "BoltzTraP2, band interpolation and search for valleys (20 atoms, 10 bands, 214 irreducible k-points): 2 s on 4 vCPUs (Intel Xeon).", "Together these used 26 vCPU-minutes."]}}